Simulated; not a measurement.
{"formula": "Ba5Nb3.5Ta0.5O15", "space_group": "P-3m1", "property": "random alloy", "of": {"alloy": "Ba5(Nb1-xTax)4O15", "x": 0.125}, "method": {"name": "r²SCAN on a special quasirandom cell of 96 atoms, at 0 K and without the entropy of mixing; the gap is HSE06's without spin–orbit coupling, self-consistent on one k-point, plus what a dense mesh adds in the end members, and with degenerate band edges averaged", "program": "The DFT code, and icet 4.0 for the arrangement"}, "notes": ["In our tests two codes' mixing energies differed by up to 1.3 meV per atom, which here would be 0.07 eV in the interaction parameter.", "The cell holds only 2 Ta atoms, so it is a rough stand-in for a random alloy, above all for the bowing.", "The distances are means over each shared site's 3 or 6 nearest atoms.", "Ta could take 2 kinds of site, and which it prefers wasn't sought.", "The formation energy is relative to bcc Ba, bcc Nb, bcc Ta and O₂ molecules."], "caution": "Some of these results are doubtful; see the notes after them.", "values": {"band_gap_eV": 4.17, "band_gap_with_spin_orbit_eV": 4.15, "gap_type": null, "valence_top_at": "A", "conduction_bottom_at": "Γ", "least_direct_gap_eV": 4.2, "bowing_at_this_x_eV": 0.25, "bowing_with_spin_orbit_eV": 0.17, "end_members_gaps_in_this_structure_eV": {"Ba5Nb4O15": 4.14, "Ba5Ta4O15": 4.55}, "mixing_energy_meV_per_atom": -0.2, "interaction_parameter_eV_per_shared_site": -0.009, "formation_energy_eV_per_atom": -3.224, "density_g_per_cm3": 6.45, "volume_Å3_per_atom": 14.4, "volume_above_vegards_law_percent": 0.0, "mean_nearest_neighbour_distances_Å": {"Nb–O": 1.96, "Ta–O": 1.96}}, "structure": {"cell": {"a": 5.81, "c": 11.824}, "sites": [["Ba", "1a", 0, 0, 0], ["Ba", "2d", "1/3", "2/3", 0.2088], ["Ba", "2d", "1/3", "2/3", 0.5705], [{"Nb": 0.875, "Ta": 0.125}, "2c", 0, 0, 0.3165], [{"Nb": 0.875, "Ta": 0.125}, "2d", "1/3", "2/3", 0.895], ["O", "3e", 0.5, 0, 0], ["O", "6i", 0.1634, 0.8366, 0.3869], ["O", "6i", 0.1695, 0.8305, 0.8083]], "relaxed_in": "r²SCAN", "starting_structure": "one between the relaxed Ba5Nb4O15 and Ba5Ta4O15, both begun in the structure of Ba5Nb4O15, which is a measured one from the Crystallography Open Database"}, "ground_state": {"method": "r²SCAN", "program": "dft", "energy_above_hull_meV_per_atom": 2}, "notes_on_the_results": {"notes": ["The direct and indirect gaps are too close to tell which is the smaller.", "The gap with spin–orbit coupling is HSE06's, less the 0.02 eV that the coupling takes from r²SCAN's gap in this cell.", "The structure is the supercell's average, in Ba5Nb4O15's symmetry, and the atoms lie up to 0.04 Å from its sites. A learned potential took the relaxation's first steps, and DFT finished it."], "on_the_method": {"known_error": "In our tests on 35 oxides of early transition metals to which it gave over 4 eV, HSE06's gap was always wider than the measured one, mostly an edge of absorption, by 1.0 eV on average."}}, "run_times": {"this_property": ["r²SCAN single point, 2 runs (24 atoms): 16 s (36 k-points, spin-polarised) and 17 s (196 k-points) on 4 vCPUs (Intel Xeon 6975P-C).", "r²SCAN relaxation (24 atoms, 36 k-points, 5 steps): 10 s on 4 vCPUs (AMD EPYC 9R45).", "r²SCAN single point with band energies, 2 runs (24 atoms, 36 k-points): 9 s (bands at 46 k-points) and 9 s (bands at 24 k-points) on 16 vCPUs.", "The learned potential PET-MAD, first guess at the structure, which DFT may not use (24 atoms): 16 s on 4 vCPUs (AMD EPYC).", "r²SCAN single point, 3 runs (24 atoms): from 16 s (32 k-points) to 22 s (36 k-points, spin-polarised) on 4 vCPUs (AMD EPYC), summing to 55 s.", "r²SCAN single point (24 atoms, 196 k-points): 9 s on 16 vCPUs (AMD EPYC).", "r²SCAN relaxation, 2 runs: 7 s (24 atoms, 36 k-points, 5 steps) and 83 s (96 atoms, 2×2×2 k-mesh, 6 steps) on 16 vCPUs (AMD EPYC).", "r²SCAN single point with band energies, 2 runs: 11 s (24 atoms, 36 k-points, bands at 46 k-points) and 16 s (96 atoms, 1 k-point, bands at 2 k-points) on 16 vCPUs (AMD EPYC).", "r²SCAN single point with band energies, 3 runs (24 atoms): from 8 s (4 k-points, bands at 2 k-points) to 15 s (36 k-points, bands at 9 k-points) on 4 vCPUs (AMD EPYC), summing to 32 s.", "The learned potential PET-MAD, relaxations of the shaken end members, with the choice of their supercell (96 atoms): 85 s on 4 vCPUs (AMD EPYC).", "HSE06 single point with band energies, 4 runs (24 atoms, bands at 2 k-points): from 35 s to 38 s (both of those: 36 k-points) on 16 vCPUs (AMD EPYC), summing to 2.5 min.", "icet and the learned potential PET-MAD, search for a special quasirandom structure, and its relaxation to start DFT from (96 atoms): 43 s on 4 vCPUs (Intel Xeon).", "r²SCAN+SOC single point with band energies, 2 runs (24 atoms, 4 k-points, bands at 2 k-points): 17 to 18 s each on 4 vCPUs (AMD EPYC).", "r²SCAN+SOC single point with band energies (96 atoms, 1 k-point, bands at 2 k-points): 69 s on 16 vCPUs (AMD EPYC).", "HSE06 single point with unfolded bands (96 atoms, 1 k-point, bands at 2 k-points): 13 min on 16 vCPUs (AMD EPYC).", "Together these used 5.4 vCPU-hours.", "Its runs, timed or not, include those on its pure end members."]}}